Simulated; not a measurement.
{"material": "amorphous SiO₂/largely crystalline HfO₂ with an oxide layer of 50% Ge and 50% Sr, at 3.6×10¹⁴ cations/cm²", "family": "thinner and thicker dipole layers between amorphous silica and largely crystalline hafnia", "design": {"dopant": "Sr", "codopant": "Ge", "share": 50, "cations": 4}, "added_cations_1e14_per_cm2": {"Ge": 1.81, "Sr": 1.81}, "method": "Learned potentials made this structure. NEP89 quenched the two films, and PET-MAD relaxed them, and then, with every mass set to 25 u, melted the middle of the stack at 5000 K, held it at 3200 K for 4.5 ps, cooled it to 1400 K in 9 ps and then to 100 K, and relaxed it. r²SCAN at 500 eV (PAW, Γ point, dipole correction) then relaxed it for up to 12 steps, towards 0.12 eV/Å. Atoms tagged 0 stayed where the potentials put them, and those tagged 2 moved as one body. The undoped stacks' and crystalline oxides' values were calculated beforehand in the DFT code, with the same PAW files. A threshold shift is the vacuum step of a blank, which is the same stack with a layer of HfO₂, less this stack's. The blank's layer has as many cations as this one. What HSE06 adds to the blank is taken from a blank with eight. No cell was tested for whether bonds still join the silica to the hafnia.", "check_against_measurements": "At this dose the method failed its check. With La, Al and Y, mean shifts from the blank were 0.165 V off, where predicting no shift gives 0.166, though the three came out in the measured order. From the stack with no layer, which wasn't the check's zero, they were 0.05 V off. The measured values were interpolated or scaled from other doses, and the other elements and quantities are unchecked at this one. No measured shift was compared for Ge. Measured with Sr alone, in other stacks: the most negative of five caps of unknown dose (Kirsch et al., Applied Physics Letters, 2008), whose shifts were 0.25 to 0.6 V in size (Sivasubramani et al., VLSI Symposium 2007).", "limits": "There is no silicon channel, gate metal or fixed charge, and the layer was put at the interface by hand. The potentials have no explicit long-range electrostatics. PET-MAD's energies favour large dipoles more than r²SCAN's do, so it probably exaggerates differences between layers. The slab's free faces can set its gap. The melt's height is fixed by an assumed volume for each oxide, which the added thickness mostly repeats.", "note": "This is one small glass. Its step scatters from glass to glass by 0.6 to 1.2 V, depending on the layer, so only the mean of many is a prediction. A state's shares are as the DFT code divides it among the atoms, and another division would give other shares.", "zero_of_the_shifts": "The blank only adds HfO₂ to HfO₂, which should shift nothing, yet its vacuum step lies 0.21 ± 0.05 V from that of the stack with no layer, for an unknown cause. So the zero of these shifts is unsure by about that much, and those from the blank were mostly more negative than the measured ones.", "threshold_shift_of_all_cells_V": {"mean": -0.44, "standard_error": 0.072, "cells": 128, "mean_from_the_stack_with_no_layer": -0.226}, "r2SCAN": {"vacuum_step_hafnia_less_silica_eV": 0.014, "slab_gap_eV": 3.31, "highest_filled_state_shares": {"O": 0.96, "Si": 0.0, "Hf": 0.04, "Sr": 0.0, "Ge": 0.0}, "lowest_empty_state_shares": {"O": 0.57, "Si": 0.07, "Hf": 0.03, "Sr": 0.01, "Ge": 0.33}, "threshold_shift_V": -0.305, "largest_force_left_eV_per_angstrom": 0.114, "dopants": {"Ge": {"effective_coordination_number": 3.82, "oxygen_bond_angstrom": 1.753, "share_of_its_oxygens_on_Si": 0.38, "share_of_its_oxygens_on_Hf": 0.62}, "Sr": {"effective_coordination_number": 5.37, "oxygen_bond_angstrom": 2.577, "share_of_its_oxygens_on_Si": 0.17, "share_of_its_oxygens_on_Hf": 0.92}}, "Si_O_Si_bridges": 45, "oxygens_on_one_Si": 6, "O_O_bonds": 0}, "structure_from_the_learned_potentials": {"cell_angstrom": [10.5, 10.5, 28.0], "elements": "O O O O Si O O Si O Si O Si O O O O O Si Si O O Si Si Si O Si O O O Si O O O Si Si O O O Si O Si O O Si O Si O O Si O O O O O Si O O O O O O Si O Si Si O O O Si O O Si O O Hf O O O O O Hf O Hf Hf O O O Hf Hf O Hf Hf O O Hf Hf O O O O O O O O O Hf O O Hf Hf O O O O O O O Hf O O O Hf Hf Hf O Hf Hf O O O Hf O O O Hf O O O Hf O Hf O Hf O O O Sr O Ge O Sr O O Ge", "tags": "1110101011001110101010100111111101010000011100000000000110011100111100011122121222121121222221111111221212212122121121211121112222122112211121221111111111", "positions_angstrom": [[2.763, 5.725, 11.615], [7.891, 8.255, 9.966], [6.676, 2.213, 12.039], [5.884, 2.443, 5.696], [1.361, 0.436, 10.717], [0.564, 1.267, 5.611], [9.385, 2.174, 12.674], [8.22, 1.629, 8.496], [8.832, 5.957, 9.491], [4.026, 5.461, 10.643], [4.979, 0.571, 7.462], [3.121, 4.092, 7.879], [7.272, 8.948, 12.519], [0.829, 9.668, 9.836], [1.195, 7.64, 12.438], [8.508, 2.124, 5.457], [9.663, 9.122, 11.822], [9.2, 8.319, 6.074], [1.627, 8.451, 9.168], [8.0, 7.351, 5.468], [5.531, 0.893, 10.062], [5.835, 0.018, 8.715], [8.322, 8.282, 11.538], [1.862, 1.843, 8.974], [3.276, 1.653, 5.828], [4.457, 7.92, 9.168], [8.378, 1.92, 10.083], [3.384, 4.824, 9.298], [0.142, 5.34, 11.413], [1.335, 6.44, 11.36], [8.25, 4.191, 11.407], [1.225, 7.048, 9.862], [7.012, 6.582, 7.745], [9.074, 5.525, 11.036], [3.934, 6.487, 6.366], [3.163, 8.765, 9.589], [9.583, 1.3, 7.693], [5.411, 6.386, 5.672], [4.66, 1.943, 6.646], [0.157, 7.94, 5.424], [6.974, 6.236, 6.143], [1.374, 10.411, 12.232], [2.802, 1.13, 10.17], [8.325, 2.578, 11.56], [1.915, 0.639, 7.882], [9.534, 1.0, 6.09], [1.792, 3.168, 8.011], [2.84, 7.321, 5.507], [8.152, 7.243, 8.705], [7.395, 0.229, 8.308], [2.162, 9.77, 5.621], [4.149, 7.168, 7.808], [7.429, 4.682, 5.825], [3.195, 5.057, 6.591], [1.643, 8.293, 6.004], [5.121, 10.241, 12.394], [4.82, 6.832, 10.293], [9.048, 9.944, 5.823], [7.467, 2.858, 7.738], [8.556, 6.734, 12.01], [5.174, 4.579, 11.359], [5.96, 9.257, 13.414], [4.41, 3.12, 7.735], [1.981, 0.748, 6.237], [5.325, 1.118, 11.631], [0.575, 1.726, 10.019], [5.642, 8.96, 8.942], [1.2, 6.575, 16.042], [7.337, 3.072, 6.13], [9.196, 7.953, 7.677], [1.437, 8.235, 7.601], [0.507, 9.1, 12.741], [9.029, 3.891, 16.436], [8.795, 6.259, 17.687], [2.099, 0.514, 22.148], [0.346, 6.912, 22.572], [6.355, 10.145, 14.703], [2.102, 9.76, 20.563], [2.232, 3.846, 16.463], [5.6, 9.768, 20.56], [9.098, 0.515, 22.146], [5.599, 7.241, 20.761], [9.335, 4.413, 18.395], [5.599, 0.518, 22.144], [7.021, 7.995, 18.874], [4.295, 2.167, 12.372], [5.599, 1.991, 20.754], [9.88, 2.617, 14.653], [7.35, 8.354, 21.044], [7.35, 4.472, 22.517], [5.599, 5.767, 22.149], [0.351, 3.1, 21.046], [3.85, 4.471, 22.52], [0.411, 8.282, 18.949], [7.257, 0.935, 15.909], [2.196, 4.127, 18.47], [4.962, 7.747, 16.529], [1.97, 9.029, 16.897], [0.369, 3.183, 18.928], [7.717, 2.595, 14.696], [0.349, 4.47, 22.517], [9.1, 7.236, 20.751], [1.368, 0.869, 17.504], [7.352, 6.914, 22.571], [0.981, 1.41, 14.853], [7.35, 3.104, 21.043], [2.099, 7.233, 20.757], [5.203, 7.893, 13.718], [3.848, 8.352, 21.047], [8.948, 8.073, 18.326], [7.35, 9.722, 22.519], [0.348, 9.72, 22.514], [7.192, 5.92, 14.886], [2.099, 1.983, 20.756], [3.344, 5.654, 14.644], [3.646, 8.312, 18.895], [3.847, 6.913, 22.576], [2.622, 10.183, 18.455], [9.1, 1.986, 20.756], [9.378, 8.921, 16.642], [5.768, 5.35, 16.998], [5.247, 6.924, 18.233], [3.849, 3.104, 21.045], [5.155, 6.427, 15.074], [0.464, 4.405, 14.41], [0.396, 10.297, 16.055], [2.099, 5.764, 22.149], [5.599, 4.519, 20.562], [3.849, 1.663, 22.572], [3.851, 9.722, 22.521], [7.052, 4.172, 15.863], [7.348, 1.665, 22.569], [9.097, 9.764, 20.561], [7.419, 3.256, 18.851], [5.742, 1.95, 18.433], [9.1, 4.513, 20.56], [0.349, 1.661, 22.575], [6.992, 0.558, 17.808], [1.844, 7.191, 17.891], [4.181, 0.663, 17.883], [9.099, 5.766, 22.143], [0.69, 5.579, 18.423], [0.35, 8.35, 21.043], [2.102, 4.512, 20.564], [9.244, 1.0, 15.891], [3.898, 3.079, 18.929], [9.446, 6.892, 15.069], [0.236, 9.146, 14.302], [1.826, 5.116, 15.289], [5.842, 2.472, 16.47], [3.265, 1.825, 15.807], [3.346, 5.867, 18.253], [5.468, 4.129, 14.258], [5.4, 3.514, 12.697]]}, "structure_after_r2SCAN": {"cell_angstrom": [10.5, 10.5, 28.0], "elements": "O O O O Si O O Si O Si O Si O O O O O Si Si O O Si Si Si O Si O O O Si O O O Si Si O O O Si O Si O O Si O Si O O Si O O O O O Si O O O O O O Si O Si Si O O O Si O O Si O O Hf O O O O O Hf O Hf Hf O O O Hf Hf O Hf Hf O O Hf Hf O O O O O O O O O Hf O O Hf Hf O O O O O O O Hf O O O Hf Hf Hf O Hf Hf O O O Hf O O O Hf O O O Hf O Hf O Hf O O O Sr O Ge O Sr O O Ge", "tags": "1110101011001110101010100111111101010000011100000000000110011100111100011122121222121121222221111111221212212122121121211121112222122112211121221111111111", "positions_angstrom": [[2.682, 5.831, 11.568], [7.773, 8.218, 9.948], [6.427, 2.247, 11.927], [5.884, 2.443, 5.696], [1.267, 0.442, 10.716], [0.564, 1.267, 5.611], [9.0, 2.129, 12.694], [8.22, 1.629, 8.496], [8.831, 5.962, 9.477], [3.96, 5.484, 10.653], [4.979, 0.571, 7.462], [3.121, 4.092, 7.879], [7.028, 8.732, 12.551], [0.773, 9.677, 9.812], [1.001, 7.702, 12.384], [8.508, 2.124, 5.457], [9.427, 9.176, 11.749], [9.2, 8.319, 6.074], [1.571, 8.443, 9.176], [8.0, 7.351, 5.468], [5.461, 0.964, 9.968], [5.835, 0.018, 8.715], [8.142, 8.24, 11.533], [1.862, 1.843, 8.974], [3.276, 1.653, 5.828], [4.425, 7.91, 9.185], [8.301, 1.919, 10.074], [3.354, 4.828, 9.295], [0.086, 5.319, 11.401], [1.222, 6.482, 11.346], [8.125, 4.207, 11.339], [1.089, 7.056, 9.833], [7.012, 6.582, 7.745], [9.019, 5.506, 11.025], [3.934, 6.487, 6.366], [3.105, 8.702, 9.628], [9.583, 1.3, 7.693], [5.411, 6.386, 5.672], [4.66, 1.943, 6.646], [0.157, 7.94, 5.424], [6.974, 6.236, 6.143], [1.164, 10.431, 12.232], [2.749, 1.095, 10.192], [8.072, 2.6, 11.515], [1.915, 0.639, 7.882], [9.534, 1.0, 6.09], [1.792, 3.168, 8.011], [2.84, 7.321, 5.507], [8.152, 7.243, 8.705], [7.395, 0.229, 8.308], [2.162, 9.77, 5.621], [4.149, 7.168, 7.808], [7.429, 4.682, 5.825], [3.195, 5.057, 6.591], [1.643, 8.293, 6.004], [4.971, 10.149, 12.14], [4.822, 6.807, 10.282], [9.048, 9.944, 5.823], [7.467, 2.858, 7.738], [8.489, 6.71, 11.999], [5.015, 4.55, 11.423], [5.62, 9.138, 13.265], [4.41, 3.12, 7.735], [1.981, 0.748, 6.237], [5.125, 1.101, 11.52], [0.545, 1.749, 9.987], [5.583, 8.978, 8.958], [0.528, 6.592, 15.919], [7.337, 3.072, 6.13], [9.196, 7.953, 7.677], [1.437, 8.235, 7.601], [0.25, 9.125, 12.704], [8.334, 3.925, 16.313], [8.071, 6.346, 17.5], [1.265, 0.413, 21.947], [-0.487, 6.812, 22.371], [5.929, 10.043, 14.56], [1.269, 9.66, 20.363], [1.505, 3.84, 16.261], [4.766, 9.667, 20.359], [8.264, 0.414, 21.945], [4.766, 7.14, 20.56], [8.614, 4.486, 18.252], [4.765, 0.417, 21.944], [6.196, 7.927, 18.678], [4.069, 2.073, 12.304], [4.765, 1.89, 20.554], [9.259, 2.672, 14.65], [6.516, 8.254, 20.843], [6.516, 4.372, 22.316], [4.765, 5.667, 21.948], [-0.483, 3.0, 20.845], [3.017, 4.371, 22.32], [-0.453, 8.218, 18.759], [6.649, 0.893, 15.806], [1.416, 4.049, 18.28], [4.18, 7.706, 16.336], [1.181, 9.032, 16.831], [-0.441, 3.143, 18.727], [7.056, 2.603, 14.556], [-0.485, 4.37, 22.316], [8.266, 7.135, 20.55], [0.728, 0.919, 17.37], [6.518, 6.814, 22.37], [0.333, 1.434, 14.774], [6.516, 3.004, 20.842], [1.265, 7.133, 20.557], [4.735, 7.845, 13.527], [3.014, 8.252, 20.847], [8.115, 8.189, 18.11], [6.516, 9.622, 22.318], [-0.486, 9.619, 22.314], [6.51, 5.822, 14.766], [1.266, 1.883, 20.555], [2.648, 5.666, 14.441], [2.85, 8.248, 18.713], [3.013, 6.812, 22.375], [1.91, 10.185, 18.316], [8.267, 1.886, 20.555], [8.601, 8.992, 16.409], [4.991, 5.33, 16.833], [4.445, 6.887, 18.06], [3.015, 3.003, 20.845], [4.481, 6.394, 14.909], [-0.255, 4.489, 14.288], [-0.275, 10.329, 15.942], [1.265, 5.663, 21.948], [4.765, 4.418, 20.361], [3.015, 1.563, 22.371], [3.017, 9.621, 22.32], [6.333, 4.128, 15.833], [6.514, 1.564, 22.368], [8.263, 9.663, 20.36], [6.592, 3.21, 18.617], [5.006, 1.823, 18.268], [8.266, 4.412, 20.359], [-0.485, 1.561, 22.374], [6.312, 0.453, 17.68], [1.072, 7.168, 17.795], [3.502, 0.54, 17.654], [8.265, 5.666, 21.942], [-0.079, 5.536, 18.26], [-0.484, 8.249, 20.842], [1.268, 4.412, 20.364], [8.613, 1.098, 15.898], [3.07, 2.937, 18.714], [8.735, 6.839, 14.966], [-0.156, 9.159, 14.231], [1.147, 5.156, 15.131], [5.161, 2.35, 16.31], [2.625, 1.826, 15.66], [2.561, 5.797, 18.103], [4.743, 4.052, 14.265], [5.12, 3.43, 12.741]]}, "run_times": ["melt and quench of 2 cells with the learned potential PET-MAD, 64 runs (154 atoms): 1,842 to 5,367 s each on 4 vCPUs (AMD EPYC, Intel Xeon).", "r²SCAN relaxation, 128 runs (154 atoms): 109 to 813 s each on 16 vCPUs (AMD EPYC, Intel Xeon).", "HSE06 single point, 4 runs (154 atoms): 447 to 645 s each on 16 vCPUs (AMD EPYC)."]}